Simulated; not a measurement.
{"formula": "Rb3Tb2HoTe6", "space_group": "C2/m", "property": "effective masses", "method": {"name": "r²SCAN+rVV10 without spin–orbit coupling or phonons, as the bare bands' conductivity masses, averaged over each edge's carriers at 300 K", "program": "Our DFT code and BoltzTraP2 26.3.1", "known_error": "We have no test with 4f electrons in the core, and in our tests against HSE06 with spin–orbit coupling, r²SCAN's mean masses were 8% off for the electrons of 12 semiconductors and 13% off for the holes of nine, which were mostly too light."}, "notes": ["A carrier's mass is the harmonic mean over directions.", "The distance to the next band is the least at one k-point, among the states within 0.1 eV of the edge.", "Spin–orbit coupling on its heavy atoms can change the masses markedly.", "Real 4f levels, which are left out, can lie within the gap, and then take the place of a band edge.", "Spin–orbit coupling splits a degenerate valence top, and can make the holes' density-of-states mass lighter.", "Coordinates of k are in the reciprocal axes of the conventional cell.", "The remaining notes are on the crystal's structure and ground state.", "Tb and Ho are calculated as trivalent, with their 4f electrons held in the core, so those moments and levels are left out. Their PAW files are pslibrary's, regenerated with an added f projector that was set by agreement with VASP.", "The ground state leaves out spin–orbit coupling, which may narrow its gap.", "The gap in r²SCAN+rVV10 is typically 20 to 30% too narrow, by our tests."], "caution": "Some of these results are doubtful; see the notes after them.", "values": {"electron_mass_mₑ": 0.48, "electron_masses_by_direction_mₑ": {"along a": 0.41, "along b": 0.41, "normal to the ab plane": 0.71}, "electron_density_of_states_mass_mₑ": 1.3, "effective_density_of_conduction_states_at_300_K_per_cm3": 3.8e+19, "conduction_bottom_at": "zone-boundary point k = (0, 1, 0)", "distance_to_the_next_conduction_band_eV": 0.23, "hole_mass_mₑ": 0.52, "hole_masses_by_direction_mₑ": {"along b": 0.37, "along a": 0.37, "normal to the ab plane": 2.5}, "hole_density_of_states_mass_mₑ": 1.0, "effective_density_of_valence_states_at_300_K_per_cm3": 2.7e+19, "valence_top_at": "Γ", "distance_to_the_next_valence_band_eV": 0.0}, "structure": {"cell": {"a": 7.762, "b": 13.445, "c": 8.822, "beta": 107.05}, "sites": [["Rb", "2a", 0, 0, 0], ["Rb", "4g", 0, 0.3326, 0], ["Tb", "4h", 0, 0.1666, 0.5], ["Ho", "2d", 0, 0.5, 0.5], ["Te", "4i", 0.2362, 0, 0.7021], ["Te", "8j", 0.2329, 0.3344, 0.7018]], "relaxed_in": "r²SCAN+rVV10", "starting_structure": "a calculated one from the Alexandria database"}, "ground_state": {"method": "r²SCAN+rVV10", "program": "our DFT code", "energy_above_hull_meV_per_atom": 0, "magnetic_order_without_4f_moments": "none"}, "notes_on_the_results": {"notes": ["Two bands meet at the valence top, to within 5 meV.", "HSE06 puts the conduction bottom at zone-boundary point k = (0.5, 0.5, −0.5), so the electrons' masses may differ from these."]}, "run_times": {"this_property": ["Our DFT code, r²SCAN+rVV10 single point with band energies, 6 runs (12 atoms, 3×3×3 k-mesh): from 12 s (bands at 39 k-points) to 57 s (bands at 320 k-points) on 16 vCPUs (Intel Xeon), summing to 2.9 min.", "BoltzTraP2, band interpolation and Boltzmann transport (12 atoms, 6 bands, 793 irreducible k-points): 17 s on 4 vCPUs (AMD EPYC).", "Together these used 48 vCPU-minutes."]}}